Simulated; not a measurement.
{"material": "BaZn5", "space_group": "Cmcm (63)", "method": "Plane-wave PAW DFT in our DFT code, on a perfect, fully ordered crystal, which may really be disordered, or stable only at another pressure or temperature. The main method, r²SCAN, relaxed it at 0 K within its space group, and searched its primitive cell for a lower electronic or magnetic state. Its Fermi surface is in r²SCAN, PBEsol, LAK (the meta-GGA of Lebeda, Aschebrock and Kümmel), HSE06 and r²SCAN with spin–orbit coupling, all from that structure and any moments, with no further search. Spin–orbit coupling is left out unless it's named. The interpolated bands were cut into sheets at a row of energies, for a thermal mean at 295 K, and Chambers's formula was summed over the electrons' semiclassical orbits on them, without magnetic breakdown. Except in any section on phonons, the scattering isn't calculated. Every state is assumed to have either the same mean free path λ or the same relaxation time, whose size then cancels from the weak-field Hall coefficient. In PBEsol, LAK and r²SCAN with spin–orbit coupling the sheets are the program's coarser ones, since the run with the usual ones failed. The Hall tensors for assumed scattering in PBEsol, LAK and r²SCAN with spin–orbit coupling, at 295 K, and any bands' parts of them, come instead from further runs, in which our own code summed the weak-field limit of Chambers's formula over the sheets' triangles, with no orbits. Those sheets were cut at the usual accuracy, though in PBEsol, LAK and r²SCAN with spin–orbit coupling without the program's optional refinement.", "definitions": "The Hall tensor R is that of E = (R B) × J, and is negative for electrons. Its mean is a third of its trace. The Hall density is 1/|eR|, from that mean, and counts the carriers only for a single round pocket. ρλ is the resistivity times an equal path, and its mean is that of the mean conductivity. The Hall mobility is the size of the mean R over the mean resistivity, so in an anisotropic metal it mixes directions. It's left out where the anisotropy is extreme, or puts it above the mobility for every choice of axes. The ballistic conductance is per area of the named plane. x lies along a, y in the plane of a and b, and z at right angles to both.", "tests": "Our tests, as shares of a Hall tensor's largest component (or of 0.5e-10 m³/C, if that is more), for assumed scattering: in the main method, finer meshes and sheets moved about 4,000 metals' tensors at 0 K by a median 0.3%, about one in 100 by over 10%, and the worst by 56%. Our own sum over the triangles stands in for the orbits where the usual sheets failed, where ρλ differs over tenfold between directions, or where the tensors at 0 and 295 K lie very far apart. In PBEsol, VASP with BoltzTraP2 repeated 131 cells of up to 8 atoms within a median 2.5% for equal paths and 5% for equal times, though a tenth were over about 20% off, and the worst 73%. The finer settings moved the mean transverse magnetoresistance at 100 T nm by a median 0.3% of itself and up to 20%, where it's over 0.001%. HSE06's k-mesh is twice as coarse as the others', and neither it nor the phonons' meshes were tested.", "lab_check": "Our Hall coefficients missed their lab check, which was fixed beforehand for equal paths. In 15 nonmagnetic compounds at room temperature, two of them silicides and none an aluminide, the main method's differed from the measured ones by a median 59%, with one sign wrong, and 5 of 14 elements' signs were wrong too. For equal times the compounds' differed by 57%, with no sign wrong. With the phonons' own scattering they differed by 39%, with no sign wrong, in the 14 that gave a value. Most of the measurements are of films or were read off figures, and three doubtful ones were left out. Other studies of three of our worst misses, which we looked for only afterwards, differ from those used by up to tenfold and lie nearer to ours, so these figures may overstate our errors up to twofold.", "series": ["The Ba–Zn system: Hall coefficients"], "doubts": ["Some of these results are doubtful; see the notes after them."], "with_the_phonons'_scattering": "Its phonons weren't calculated, so its stability is unchecked too.", "Hall_coefficient_at_295_K_for_assumed_scattering_1e-10_m3_C": {"r²SCAN": {"equal_mean_free_paths": {"field along a": 7.57, "field along b": 5.55, "field along c": -0.664, "mean": 4.15}, "equal_relaxation_times": {"field along a": 5.96, "field along b": 2.11, "field along c": -1.89, "mean": 2.06}}, "PBEsol": {"equal_mean_free_paths": {"field along a": 9.74, "field along b": 5.6, "field along c": -0.073, "mean": 5.09}, "equal_relaxation_times": {"field along a": 7.14, "field along b": 2.46, "field along c": -0.315, "mean": 3.1}}, "LAK": {"equal_mean_free_paths": {"field along a": 6.23, "field along b": 5.37, "field along c": -0.91, "mean": 3.56}, "equal_relaxation_times": {"field along a": 5.22, "field along b": 1.83, "field along c": -2.84, "mean": 1.4}}, "HSE06": {"equal_mean_free_paths": {"field along a": 6.93, "field along b": 5.57, "field along c": -0.678, "mean": 3.94}, "equal_relaxation_times": {"field along a": 5.79, "field along b": 2.27, "field along c": -1.92, "mean": 2.05}}, "r²SCAN with spin–orbit coupling": {"equal_mean_free_paths": {"field along a": 7.76, "field along b": 5.57, "field along c": -0.181, "mean": 4.38}, "equal_relaxation_times": {"field along a": 6.2, "field along b": 2.15, "field along c": -1.35, "mean": 2.33}}}, "its_mean_for_equal_paths": {"sign": "All 5 methods with a value have it positive, though they share that assumption.", "range_across_methods_1e-10_m3_C": 1.53, "as_percent_of_their_mean_size": 36.0}, "from_that_mean": {"r²SCAN": {"sign": "as of holes", "Hall_density_1e22_per_cm3": 1.5, "Hall_density_per_atom": 0.295, "Hall_mobility_for_each_nm_of_path_cm2_V_s": 2.15}, "PBEsol": {"sign": "as of holes", "Hall_density_1e22_per_cm3": 1.23, "Hall_density_per_atom": 0.241, "Hall_mobility_for_each_nm_of_path_cm2_V_s": 2.65}, "LAK": {"sign": "as of holes", "Hall_density_1e22_per_cm3": 1.75, "Hall_density_per_atom": 0.344, "Hall_mobility_for_each_nm_of_path_cm2_V_s": 1.83}, "HSE06": {"sign": "as of holes", "Hall_density_1e22_per_cm3": 1.58, "Hall_density_per_atom": 0.311, "Hall_mobility_for_each_nm_of_path_cm2_V_s": 2.05}, "r²SCAN with spin–orbit coupling": {"sign": "as of holes", "Hall_density_1e22_per_cm3": 1.42, "Hall_density_per_atom": 0.28, "Hall_mobility_for_each_nm_of_path_cm2_V_s": 2.25}}, "by_band_in_r²SCAN_for_equal_paths": {"about": "The bands near the Fermi level, upwards in energy, but for those with next to no part. Two that a screw axis sticks together on a face of the zone count as one.", "bands": [{"percent_of_the_conductivity": 1.4, "part_of_the_mean_Hall_coefficient_1e-10_m3_C": 0.622}, {"percent_of_the_conductivity": 57.5, "part_of_the_mean_Hall_coefficient_1e-10_m3_C": 5.82}, {"percent_of_the_conductivity": 41.1, "part_of_the_mean_Hall_coefficient_1e-10_m3_C": -2.29}]}, "magnetoresistance": {"about": "The rise of the resistivity in a field, in % and to no finer than 0.001, for equal paths. It depends only on the field times the path. A mean is over fields and currents along x, y and z. These values have no lab check.", "transverse_mean": {"r²SCAN": {"100 T nm": 3.9, "1000 T nm": 76.0}, "PBEsol": {"100 T nm": 3.9, "1000 T nm": 78.0}, "LAK": {"100 T nm": 3.7, "1000 T nm": 74.0}, "HSE06": {"100 T nm": 3.8, "1000 T nm": 76.0}, "r²SCAN with spin–orbit coupling": {"100 T nm": 3.9, "1000 T nm": 76.0}}, "longitudinal_mean": {"r²SCAN": {"100 T nm": 1.4, "1000 T nm": 23.0}, "PBEsol": {"100 T nm": 1.5, "1000 T nm": 24.0}, "LAK": {"100 T nm": 1.3, "1000 T nm": 22.0}, "HSE06": {"100 T nm": 1.4, "1000 T nm": 23.0}, "r²SCAN with spin–orbit coupling": {"100 T nm": 1.3, "1000 T nm": 20.0}}, "in_r²SCAN_at_100_T_nm": {"field along x": {"current along x": 1.5, "current along y": 4.8, "current along z": 2.1}, "field along y": {"current along x": 4.2, "current along y": 1.7, "current along z": 1.7}, "field along z": {"current along x": 5.6, "current along y": 4.8, "current along z": 1.1}}}, "Fermi_surface": {"r²SCAN": {"rho_lambda_1e-16_ohm_m2": {"along a": 25.0, "along b": 20.0, "along c": 15.3, "mean": 19.3}, "mean_speed_1e5_m_s": 6.07, "ballistic_conductance_1e15_S_m2": {"(001)": 0.444, "(100)": 0.326, "(010)": 0.376, "(110)": 0.356, "(101)": 0.429, "(011)": 0.428, "(111)": 0.417}}, "PBEsol": {"rho_lambda_1e-16_ohm_m2": {"along a": 24.3, "along b": 20.2, "along c": 15.2, "mean": 19.2}, "mean_speed_1e5_m_s": 5.91, "ballistic_conductance_1e15_S_m2": {"(001)": 0.446, "(100)": 0.333, "(010)": 0.373, "(110)": 0.357, "(101)": 0.432, "(011)": 0.429, "(111)": 0.42}}, "LAK": {"rho_lambda_1e-16_ohm_m2": {"along a": 25.6, "along b": 19.9, "along c": 15.4, "mean": 19.4}, "mean_speed_1e5_m_s": 5.97, "ballistic_conductance_1e15_S_m2": {"(001)": 0.442, "(100)": 0.321, "(010)": 0.379, "(110)": 0.356, "(101)": 0.426, "(011)": 0.426, "(111)": 0.414}}, "HSE06": {"rho_lambda_1e-16_ohm_m2": {"along a": 25.0, "along b": 20.0, "along c": 15.1, "mean": 19.2}, "mean_speed_1e5_m_s": 6.66, "ballistic_conductance_1e15_S_m2": {"(001)": 0.449, "(100)": 0.327, "(010)": 0.378, "(110)": 0.357, "(101)": 0.433, "(011)": 0.431, "(111)": 0.421}}, "r²SCAN with spin–orbit coupling": {"rho_lambda_1e-16_ohm_m2": {"along a": 25.3, "along b": 20.2, "along c": 15.4, "mean": 19.5}, "mean_speed_1e5_m_s": 6.02, "ballistic_conductance_1e15_S_m2": {"(001)": 0.441, "(100)": 0.323, "(010)": 0.372, "(110)": 0.353, "(101)": 0.425, "(011)": 0.425, "(111)": 0.414}}}, "at_0_K": {"Hall_coefficient_1e-10_m3_C": {"r²SCAN": {"equal_mean_free_paths": {"field along a": 5.61, "field along b": 5.71, "field along c": -1.15, "mean": 3.39}, "equal_relaxation_times": {"field along a": 5.03, "field along b": 2.18, "field along c": -1.89, "mean": 1.77}}}, "largest_change_of_a_component_with_finer_meshes_and_sheets_in_r²SCAN": {"equal_mean_free_paths": {"1e-10_m3_C": 0.013, "percent_of_the_largest_component": 0.2}, "equal_relaxation_times": {"1e-10_m3_C": 0.017, "percent_of_the_largest_component": 0.3}}}, "copper_calculated_likewise": {"Hall_coefficient_at_295_K_1e-10_m3_C": {"with_the_phonons'_scattering": {"r²SCAN": -0.399, "PBEsol": -0.389, "RPBE": -0.477}, "equal_mean_free_paths": {"r²SCAN": -0.357, "PBEsol": -0.358, "LAK": -0.35, "HSE06": -0.375}, "equal_relaxation_times": {"r²SCAN": -0.452, "PBEsol": -0.453, "LAK": -0.444, "HSE06": -0.472}}, "transverse_magnetoresistance_at_100_T_nm_percent": {"r²SCAN": 0.027, "PBEsol": 0.027, "LAK": 0.027, "HSE06": 0.028}}, "structure_in_r²SCAN": {"conventional_cell": {"lengths_A": [10.7811, 8.2975, 5.2686], "angles_deg": [90.0, 90.0, 90.0]}, "primitive_vectors_A": [[5.3906, -4.1488, 0.0], [5.3906, 4.1488, 0.0], [0.0, 0.0, 5.2686]], "fractional_sites": [["Ba", 0.8352, 0.1648, 0.25], ["Ba", 0.1648, 0.8352, 0.75], ["Zn", 0.4197, 0.5803, 0.25], ["Zn", 0.5803, 0.4197, 0.75], ["Zn", 0.2975, 0.2975, 0.0], ["Zn", 0.7025, 0.7025, 0.5], ["Zn", 0.7025, 0.7025, 0.0], ["Zn", 0.2975, 0.2975, 0.5], ["Zn", 0.4225, 0.9658, 0.25], ["Zn", 0.5775, 0.0342, 0.75], ["Zn", 0.0342, 0.5775, 0.25], ["Zn", 0.9658, 0.4225, 0.75]]}, "notes_on_the_results": {"doubts": ["In HSE06 the program warned of a possible lower state, with a gap or unpaired spins, though true metals can get that warning too. None was searched for."]}, "run_times": ["r²SCAN relaxation of the crystal, with a search for lower electronic states, in our DFT code (12 atoms): 115 s on 32 vCPUs (AMD EPYC).", "r²SCAN Fermi sheets at 295 K, with their orbits in a magnetic field, in our DFT code (12 atoms): 299 s on 16 vCPUs (AMD EPYC).", "r²SCAN Fermi sheets at 0 K, with their orbits in a magnetic field, in our DFT code, 2 runs (12 atoms): 37 to 175 s each on 16 vCPUs (AMD EPYC, Intel Xeon).", "PBEsol Fermi sheets at 295 K, with their orbits in a magnetic field, in our DFT code, in which at least one calculation stopped for want of memory: 243 s on 16 vCPUs (Intel Xeon).", "PBEsol Fermi sheets at 295 K, with their orbits in a magnetic field, in our DFT code (12 atoms): 95 s on 16 vCPUs (Intel Xeon).", "LAK Fermi sheets at 295 K, with their orbits in a magnetic field, in our DFT code, in which at least one calculation stopped for want of memory: 134 s on 16 vCPUs (Intel Xeon).", "LAK Fermi sheets at 295 K, with their orbits in a magnetic field, in our DFT code (12 atoms): 208 s on 16 vCPUs (Intel Xeon).", "HSE06 Fermi sheets at 295 K, with their orbits in a magnetic field, in our DFT code (12 atoms): 252 s on 16 vCPUs (AMD EPYC).", "r²SCAN with spin–orbit coupling Fermi sheets at 295 K, with their orbits in a magnetic field, in our DFT code, in which at least one calculation stopped for want of memory: 669 s on 16 vCPUs (Intel Xeon).", "r²SCAN with spin–orbit coupling Fermi sheets at 295 K, with their orbits in a magnetic field, in our DFT code (12 atoms): 167 s on 16 vCPUs (Intel Xeon).", "PBEsol Fermi sheets at 295 K, for the sum over their triangles, in our DFT code (12 atoms): 22 s on 16 vCPUs (AMD EPYC).", "LAK Fermi sheets at 295 K, for the sum over their triangles, in our DFT code (12 atoms): 33 s on 16 vCPUs (AMD EPYC).", "r²SCAN with spin–orbit coupling Fermi sheets at 295 K, for the sum over their triangles, in our DFT code (12 atoms): 231 s on 16 vCPUs (AMD EPYC)."]}